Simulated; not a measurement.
{"formula": "C14H18MgO6", "space_group": "P2_1/c", "property": "one free layer's structure and bands, and the energy to peel it off the crystal", "method": {"name": "r²SCAN+rVV10, with HSE06 for the gap that is marked so", "program": "dft", "known_error": "In our tests its exfoliation energies lay within the wide scatter of measurements for three crystals and 35% under the one measurement for a fourth, the gaps of 11 monolayers were on average a fifth narrower than tunnelling spectra give on a substrate (which itself narrows them), and the ionisation energies of three dichalcogenides were within 0.15 eV of the usual values on a substrate, so that with the narrow gaps their affinities came out 0.4 to 0.6 eV too large, while wide-gap BN's ionisation energy was 1.5 eV too small. Those tests were all without HSE06."}, "notes": ["Energies are for each Å² that the layer has in the crystal.", "X lies along the layer's a, and Y along its b.", "The layer's values leave out spin–orbit coupling.", "The shortest contact between the crystal's layers is H–H.", "The layer was relaxed with about 14 Å of vacuum between its images, keeping its symmetry, and wasn't tested for distortions or unstable vibrations.", "The space group and the ground state are the bulk crystal's, as are the sizes of the errors in the later notes, though their warnings about the method hold for the layer too.", "The remaining notes are on the crystal's structure and ground state.", "The gap in r²SCAN+rVV10 is typically 20 to 30% too narrow, by our tests."], "caution": "Some of these results are doubtful; see the notes after them.", "values": {"exfoliation_energy_meV_per_Å2": null, "layer_band_gap_eV": null, "layer_spacing_in_the_crystal_Å": 7.47, "shortest_contact_between_layers_Å": 2.28}, "structure": {"free_layer": {"layer_group_in_its_standard_setting": "p2_1/b11", "cell": {"a": 7.602, "b": 12.21, "gamma": 90.0}, "columns": ["element", "x", "y", "height_Å"], "atoms": [["Mg", 0.0, 0.5, 0.0], ["Mg", 0.5, 0.0, 0.0], ["H", 0.253, 0.6033, -3.98], ["H", 0.753, 0.8967, -3.98], ["H", 0.3906, 0.4991, -3.396], ["H", 0.8906, 0.0009, -3.396], ["H", 0.464, 0.6371, -3.332], ["H", 0.964, 0.8629, -3.332], ["H", 0.2476, 0.7772, -3.195], ["H", 0.7476, 0.7228, -3.195], ["H", 0.4663, 0.8254, -3.12], ["H", 0.9663, 0.6746, -3.12], ["H", 0.2969, 0.9073, -2.472], ["H", 0.7969, 0.5927, -2.472], ["H", 0.0568, 0.1303, -2.404], ["H", 0.5568, 0.3697, -2.404], ["H", 0.1077, 0.2649, -1.838], ["H", 0.6077, 0.2351, -1.838], ["H", 0.4299, 0.3041, -1.118], ["H", 0.9299, 0.1959, -1.118], ["H", 0.0701, 0.8041, 1.118], ["H", 0.5701, 0.6959, 1.118], ["H", 0.3923, 0.7649, 1.838], ["H", 0.8923, 0.7351, 1.838], ["H", 0.4432, 0.6303, 2.404], ["H", 0.9432, 0.8697, 2.404], ["H", 0.2031, 0.4073, 2.472], ["H", 0.7031, 0.0927, 2.472], ["H", 0.0337, 0.3253, 3.12], ["H", 0.5337, 0.1746, 3.12], ["H", 0.2524, 0.2772, 3.195], ["H", 0.7524, 0.2228, 3.195], ["H", 0.036, 0.1371, 3.332], ["H", 0.536, 0.3629, 3.332], ["H", 0.1094, 0.9991, 3.396], ["H", 0.6094, 0.5009, 3.396], ["H", 0.247, 0.1033, 3.98], ["H", 0.747, 0.3967, 3.98], ["C", 0.351, 0.5836, -3.218], ["C", 0.851, 0.9164, -3.218], ["C", 0.3408, 0.8228, -2.588], ["C", 0.8408, 0.6772, -2.588], ["C", 0.2679, 0.586, -1.843], ["C", 0.7679, 0.914, -1.843], ["C", 0.0608, 0.1841, -1.536], ["C", 0.5608, 0.3159, -1.536], ["C", 0.368, 0.7765, -1.199], ["C", 0.868, 0.7235, -1.199], ["C", 0.3192, 0.6665, -0.861], ["C", 0.8192, 0.8335, -0.861], ["C", 0.1854, 0.1342, -0.542], ["C", 0.6854, 0.3658, -0.542], ["C", 0.3146, 0.6342, 0.542], ["C", 0.8146, 0.8658, 0.542], ["C", 0.1808, 0.1665, 0.861], ["C", 0.6808, 0.3335, 0.861], ["C", 0.132, 0.2765, 1.199], ["C", 0.632, 0.2235, 1.199], ["C", 0.4392, 0.6841, 1.536], ["C", 0.9392, 0.8159, 1.536], ["C", 0.2321, 0.086, 1.843], ["C", 0.7321, 0.414, 1.843], ["C", 0.1592, 0.3228, 2.588], ["C", 0.6592, 0.1772, 2.588], ["C", 0.149, 0.0836, 3.218], ["C", 0.649, 0.4164, 3.218], ["O", 0.1652, 0.5086, -1.606], ["O", 0.6652, 0.9914, -1.606], ["O", 0.2856, 0.0613, -0.968], ["O", 0.7856, 0.4387, -0.968], ["O", 0.4195, 0.8427, -0.332], ["O", 0.9195, 0.6573, -0.332], ["O", 0.0805, 0.3427, 0.332], ["O", 0.5805, 0.1573, 0.332], ["O", 0.2144, 0.5613, 0.968], ["O", 0.7144, 0.9387, 0.968], ["O", 0.3348, 0.0086, 1.606], ["O", 0.8348, 0.4914, 1.606]], "relaxed_in": "r²SCAN+rVV10"}, "bulk_crystal": {"cell": {"a": 7.63, "b": 12.396, "c": 7.253, "beta": 101.64}, "sites": [["Mg", "2a", 0, 0, 0], ["H", "4e", 0.1284, 0.3018, 1.1271], ["H", "4e", 0.3002, 0.12, 0.5553], ["H", "4e", 0.2502, 0.2535, 0.469], ["H", "4e", 0.3098, 0.5938, 0.8124], ["H", "4e", 0.4147, 0.657, 0.6473], ["H", "4e", 0.4518, -0.02, 0.6639], ["H", "4e", 0.4701, 0.6613, 0.1657], ["H", "4e", 0.4173, 0.7209, 0.866], ["H", "4e", 0.4605, 0.0842, 0.1238], ["C", "4e", 0.0659, 0.1315, 0.3457], ["C", "4e", 0.1191, 0.6677, 0.2005], ["C", "4e", 0.1579, 0.7213, 0.6709], ["C", "4e", 0.1936, 0.1785, 0.511], ["C", "4e", 0.2532, 0.5903, 0.2855], ["C", "4e", 0.337, 0.6722, 0.7561], ["C", "4e", 0.4396, 0.5926, 0.2459], ["O", "4e", 0.0393, 0.6572, 0.5922], ["O", "4e", 0.1248, 0.0582, 0.2572], ["O", "4e", 0.2199, 0.5112, 0.3801]], "relaxed_in": "r²SCAN+rVV10", "starting_structure": "a measured one from the Crystallography Open Database"}}, "ground_state": {"method": "r²SCAN+rVV10", "program": "dft", "energy_above_hull_meV_per_atom": 167, "magnetic_order": "none"}, "notes_on_the_results": {"notes": ["The state of the free layer is in doubt, since its cell was still changing at our limit on its steps. So the relaxed layer's figures are unreliable, and none is given as a value. Its structure is given as its runs left it.", "The layer's gap comes out indirect, with its valence top at Γ and its conduction bottom at a point 0.2 of the way from Γ to Y, but by under 0.1 eV, too little for the method to settle.", "In HSE06, by the DFT code, at the same positions and without spin–orbit coupling, the layer's gap is 4.38 eV, direct or nearly so. The crystal's gap in HSE06 is 4.32 eV.", "The remaining notes are on the crystal's structure and ground state.", "The crystal's relaxation moved far from the starting structure."]}, "run_times": {"this_property": ["r²SCAN+rVV10 single point, 5 runs (78 atoms): from 14 s (32 k-points) to 23 s (8 k-points, cell with vacuum) on 16 vCPUs (AMD EPYC), summing to 87 s.", "r²SCAN+rVV10 relaxation in a fixed cell, 11 runs (78 atoms, 8 k-points, cell with vacuum): from 37 s (5 steps) to 98 s (16 steps) on 16 vCPUs (AMD EPYC), summing to 13 min.", "r²SCAN+rVV10 single point with band energies, 2 runs (78 atoms, 6 k-points, cell with vacuum): 26 s (bands at 12 k-points) and 66 s (bands at 42 k-points) on 16 vCPUs (AMD EPYC).", "HSE06 single point with band energies, 2 runs (78 atoms): 21 s (8 k-points, bands at 1 k-point) and 64 s (4 k-points, bands at 2 k-points, cell with vacuum) on 32 vCPUs (AMD EPYC).", "Together these used 5.1 vCPU-hours."]}}